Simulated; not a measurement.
{"formula": "Mg2Al4Si5O18", "space_group": "Cccm", "property": "point defect", "of": {"defect": "P on Si's site", "site": ["Si", "4a", 0, 0, 0.25]}, "method": {"name": "r²SCAN supercell at one k-point, searched from several starting structures in PBEsol, corrected for its size, and set against HSE06's band edges", "program": "VASP 6.6.1, with our DFT code for the band edges and the permittivity, and pydefect 0.10.1 for the correction", "known_error": "Twenty donors' levels were 0.15 eV from measured ones on average, but the seven deeper than 0.1 eV were 0.4 off and the worst 1.4; formation energies were 0.5 eV off for Schottky and Frenkel pairs, nearly all in halides, and a like calculation of neutral oxygen vacancies was 0.8 eV off."}, "notes": ["The remaining notes are on the crystal's structure and ground state.", "The gap in r²SCAN is typically 20 to 30% too narrow, by our tests."], "caution": "Some of these results are doubtful; see the notes after them.", "values": {"host_band_gap_eV": 6.72, "stable_charges": [1, -1], "transition_levels": [{"charges": "+1/-1", "above_valence_band_eV": 5.48, "below_conduction_band_eV": 1.24}], "formation_energy_with_fermi_level_at_valence_band_top_eV": {"+1": -3.02, "0": 2.63, "-1": 7.94}, "formation_energy_with_fermi_level_in_mid_gap_eV": 0.34, "growth_for_these_energies": {"favours_the_defect": "most", "chemical_potentials_from_elements_at_0_K_eV": {"P": 0.0, "Si": -1.76}, "in_equilibrium_with": ["elemental P", "solid SiO₂ from the Materials Project", "solid Al₂SiO₅ from the Materials Project", "solid Mg₃(PO₄)₂ from the Materials Project"]}, "capture_of_a_carrier": {"charge_before": -1, "captures": "hole", "zero_phonon_line_eV": 5.32, "relaxation_energy_eV": 1.83, "mean_phonon_energy_meV": 74, "huang_rhys_factor": 24.7, "classical_barrier_to_nonradiative_capture_eV": 1.66, "emission_peak_if_radiative_eV": 3.49, "emission_width_at_300_K_eV": 0.92}}, "structure": {"cell": {"a": 9.721, "b": 17.09, "c": 9.37}, "sites": [["Mg", "8h", 0, 0.1624, 0.25], ["Al", "8k", 0.25, 0.25, 0.25], ["Al", "8l", 0.1916, 0.0508, 0], ["Si", "4a", 0, 0, 0.25], ["Si", "8l", 0.0781, 0.3071, 0], ["Si", "8l", 0.2381, 0.6355, 0], ["O", "8l", 0.0797, 0.6648, 0], ["O", "8l", 0.1851, 0.3774, 0], ["O", "8l", 0.2499, 0.5435, 0], ["O", "16m", 0.0836, 0.0625, 0.1511], ["O", "16m", 0.1028, 0.2524, 0.1413], ["O", "16m", 0.189, 0.1737, 0.3584]], "relaxed_in": "r²SCAN", "starting_structure": "a calculated one from the Materials Project"}, "ground_state": {"method": "r²SCAN", "program": "our DFT code", "energy_above_hull_meV_per_atom": 0, "magnetic_order": "none"}, "notes_on_the_results": {"notes": ["Charges from +1 to −1 were calculated, in a supercell of 116 atoms whose images lie 9.7 Å apart. There, at one mean-value k-point, away from Γ, VASP relaxed ten defect structures with PBEsol, and then, with r²SCAN, the best at each charge that the defect held. A relaxation stops, often at its first step in the second functional, once it is predicted to gain under 4 meV more in the first or 8 meV in the second, and that gain is counted. One that runs out of steps may have up to 50 meV left. The size correction (after Kumagai and Oba) uses a static permittivity of 4.4 to 5.0 by axis. Of three sites it is on the one that is lowest at a charge of +1, by 0.01 and 0.06 eV in PBEsol. Its other charges were started only there, and on another site its levels may differ.", "Aligned by the mean electrostatic potential, HSE06's valence-band top lies 0.87 eV below r²SCAN's, and its conduction-band bottom 0.23 eV above r²SCAN's, whose gap is 5.63 eV with the supercell's settings. Unless it is said below, a deep level stays put while those edges move, so its depth changes by that edge's shift.", "The level (+1/−1) takes more than one electron at once (negative U), and there the charge 0 lies 0.16 eV higher.", "At a charge of +1, it has 4 O at 1.55 Å, where Si had 4 O at 1.63 Å. At a charge of −1, it has 4 O at 1.67 to 1.89 Å, where Si had 4 O at 1.63 Å, and lies 0.4 Å off the site.", "At a charge of −1 the defect can capture a hole from the valence-band top, which frees 5.32 eV. The atoms then move, by 2.5 amu^½ Å in mass-weighted distance, and give 1.83 eV to phonons, so the emission peaks at 3.49 eV. Of that relaxation, 0.26 eV is the correction for the cell's size, mostly for the ions' polarisation beyond it. The motion and its forces are only those within the cell. By the forces that set off that motion, the phonons' mean energy is 74 meV, and so the Huang–Rhys factor is 25. That makes the band 0.87 eV wide at half its height in the cold, and 0.92 eV at 300 K. The two states' parabolas cross 1.7 eV up, which is the classical barrier to capture without light. Any error in HSE06's gap passes into these energies. This capture is at the level (0/−1), 5.32 eV above the valence-band top and 1.41 eV below the conduction-band bottom. That isn't among the levels above, since the state at a charge of 0 misses being stable by 0.16 eV where it comes nearest. In that state, with one unpaired electron and 89% of the atoms' spin on one P and two O, it has 4 O at 1.61 to 1.70 Å, where Si had 4 O at 1.63 Å. Stiff modes rule the phonons' mean energy, so the Huang–Rhys factor is a lower bound. The hole is taken from its band's edge, though by this method it first traps itself in this crystal, by 0.89 eV, which would lower the zero-phonon line by as much. In our tests in GaN, this method's emission peaks were 0.15 to 0.9 eV too low.", "O₂ is taken as no richer than at 1000 K and 1 bar, and all else is at 0 K. With the Fermi level less than 3.02 eV above the valence-band top its energy is below zero, so it would form until it had pushed the Fermi level back.", "Only the nearest neighbours are listed, so longer bonds may be left out. HSE06 often makes so wide a gap too narrow, by a few tenths of an eV or, in the widest, by over 2 eV, so levels may lie further from one edge or both than is given, and one just inside the true gap may be missed. The edges' error also passes into the formation energies of charged states, and of those with a shallow or localised carrier.", "The remaining notes are on the crystal's structure and ground state.", "Learned potentials relaxed some other structures of this formula and put them higher, and DFT didn't calculate them, so one may still be lower."]}, "run_times": {"this_property": ["Our DFT code, r²SCAN single point (58 atoms, 16 k-points): 33 s on 4 vCPUs (AMD EPYC).", "Our DFT code, HSE06 single point with band energies (58 atoms, 8 k-points, bands at 1 k-point): 2.2 min on 32 vCPUs (AMD EPYC).", "Our DFT code, r²SCAN single point with band energies (58 atoms, 3×3×3 k-mesh, bands at 4 k-points): 15 s on 16 vCPUs (AMD EPYC).", "Our DFT code, r²SCAN DFPT Γ-point phonons, permittivity and Born charges with their ground state (58 atoms, 16 k-points, further k-points of its own for the field's response): 4.8 min on 16 vCPUs (AMD EPYC).", "pydefect, finite-size charge corrections, 10 runs: 2 to 4 s each on 4 vCPUs, summing to 29 s.", "Its runs, timed or not, include those on the perfect crystal, and any on an element, but not those behind its hull of competing phases."]}}